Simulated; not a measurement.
{"material": "amorphous C₅₂H₄₈ at 1.693 g/cm³", "family": "covalent amorphous films", "design": {"base": "C", "second": "H", "second_percent": 48, "third": null, "third_percent": 0, "fourth": null, "fourth_percent": 0, "packing": 74}, "nominal_atomic_percent": {"C": 52.0, "H": 48.0}, "method": "One cell of this glass, which learned potentials quenched from the melt and DFT then relaxed. One cell's values scatter about the glass's. Springs hindered gas molecules from forming while it was hot, and where there is Si they also hinder any O from bonding to C or H. The density is an input. So fast a quench leaves far more dangling bonds than a real film has, and the composition may really crystallise or unmix. VASP then calculated the cells in r²SCAN+rVV10 at one k-point, without spin. A learned potential proposes how the ions follow a strain or a field, and directions in which it slides are pinned. That can leave one cell's modulus a fifth too high. The moduli are Voigt's averages, an upper bound. Neighbours are counted within 0.4 Å of the sum of their covalent radii but not across four-membered rings, and their means are over the atoms other than hydrogen. The mean bond length averages each kind of bond's median, and leaves out bonds to hydrogen. The formation energy is from the elements' crystals and molecules, with no correction. The electrons' responses are plain r²SCAN's. The spectrum is of independent electrons on a finer mesh, with the empty bands raised by HSE06's shift. The index is at 633 nm, from ε∞ in a finite field, with that spectrum's dispersion.", "check_against_measurements": {"summary": "Against measurements on deposited films, at their measured densities, this method's mean error, and its root-mean-square error in a change, were: Young's modulus 15% high and 31% (9 cases, and 4 with no value); index 31% high and 76% (10 cases, and 7 with no value); dielectric constant κ 4% low and 23% (13 cases, and 1 with no value). Over amorphous materials of all sorts, they were 1% high and 2% for 50 bond lengths, and 1% high and 13% for 53 coordination numbers. The index did no better than predicting no change. No formation energy or thermal conductivity was compared.", "properties": {"Young's modulus": {"bar": "missed, with an error in a change of 31%, against a bar of 22% and 143% for predicting no change", "least_change_taken_as_resolved": "37%"}, "dielectric constant κ": {"bar": "missed, with an error in a change of 23%, against a bar of 15% and 40% for predicting no change", "least_change_taken_as_resolved": "27%"}, "mean bond length": {"bar": "missed, with an error in a change of 2.7% among films, against a bar of 2% and 22% for predicting no change", "least_change_taken_as_resolved": "4%"}, "mean coordination number": {"bar": "missed, with an error in a change of 13% (15% among films), against a bar of 10% and 69% for predicting no change", "least_change_taken_as_resolved": "17%"}}, "failed": {"refractive index": "an error in a change of 76%, against a bar of 3.5% and 18% for predicting no change"}}, "atoms_in_the_cell": {"C": 78, "H": 72}, "density_g_per_cm3": 1.693, "youngs_modulus_gpa": 82.343, "mean_coordination": 3.436, "mean_bond_length_angstrom": 1.489, "formation_energy_ev_per_atom": 0.086, "pressure_gpa": 6.615, "bulk_modulus_gpa": 71.449, "shear_modulus_gpa": 31.479, "failures": [], "structure_from_the_learned_potential": {"cubic_cell_side_angstrom": 9.967, "positions_angstrom": {"C": [[9.584, 0.218, 7.703], [2.388, 3.602, 3.831], [9.233, 9.148, 2.751], [8.371, 5.623, 2.079], [8.78, 4.338, 2.636], [1.297, 4.937, 1.743], [2.044, 8.851, 7.071], [8.262, 3.997, 4.04], [3.746, 1.689, 1.313], [1.689, 7.908, 1.301], [0.703, 8.805, 4.849], [9.61, 2.849, 8.708], [0.314, 2.704, 4.538], [4.858, 6.579, 9.672], [8.072, 5.747, 7.579], [5.999, 9.542, 5.054], [7.24, 0.467, 6.982], [2.048, 0.182, 7.774], [5.124, 4.694, 3.1], [9.542, 8.964, 5.655], [5.72, 7.246, 8.639], [4.93, 0.788, 1.347], [0.905, 2.187, 8.489], [8.443, 0.979, 7.587], [8.592, 1.503, 3.474], [9.454, 9.83, 1.393], [2.695, 6.279, 7.041], [9.606, 8.758, 7.144], [8.311, 3.186, 1.775], [7.252, 9.835, 5.781], [8.272, 0.781, 1.141], [2.929, 0.108, 5.068], [8.441, 2.365, 7.999], [2.271, 4.334, 8.578], [8.426, 1.888, 2.118], [8.174, 6.718, 3.031], [0.432, 5.633, 6.456], [4.657, 2.709, 8.514], [0.856, 0.849, 8.046], [7.443, 3.268, 7.741], [1.02, 3.635, 3.795], [3.246, 0.756, 8.12], [2.342, 1.458, 4.93], [2.59, 7.405, 3.598], [3.107, 2.517, 4.347], [3.565, 6.794, 5.832], [1.008, 1.67, 5.137], [8.789, 2.63, 4.467], [7.441, 4.616, 8.421], [2.143, 2.841, 8.591], [0.9, 7.974, 7.532], [8.144, 4.51, 9.761], [2.909, 4.799, 7.272], [8.214, 5.801, 0.623], [5.554, 8.086, 4.976], [0.564, 8.665, 3.446], [4.614, 9.308, 1.618], [9.154, 5.201, 6.772], [5.703, 6.701, 7.221], [5.117, 2.872, 7.105], [9.472, 3.904, 9.525], [8.671, 0.171, 3.754], [2.719, 7.619, 4.937], [6.386, 3.048, 6.765], [4.853, 7.563, 6.241], [3.307, 2.091, 8.487], [8.087, 8.113, 2.474], [4.469, 2.437, 4.063], [7.075, 6.398, 6.629], [1.615, 8.038, 2.783], [1.237, 6.644, 6.949], [6.483, 8.275, 8.995], [7.396, 3.532, 0.669], [8.474, 9.592, 5.071], [2.055, 8.854, 5.494], [0.378, 4.643, 2.91], [5.248, 3.363, 3.347], [2.517, 1.349, 1.666]], "H": [[6.477, 3.997, 1.046], [0.759, 7.516, 0.888], [7.112, 8.784, 8.287], [6.132, 2.907, 2.917], [8.923, 6.677, 3.833], [4.862, 8.007, 4.141], [0.338, 4.229, 0.123], [7.252, 6.467, 3.58], [7.186, 4.051, 4.062], [3.719, 0.135, 5.809], [4.678, 3.645, 9.076], [1.302, 4.81, 8.638], [3.821, 6.911, 9.603], [4.384, 2.725, 6.328], [5.369, 2.058, 9.024], [6.912, 5.731, 5.779], [2.852, 4.705, 9.425], [7.344, 0.236, 1.305], [8.706, 8.249, 7.479], [9.515, 9.096, 0.592], [2.542, 4.2, 6.44], [0.853, 5.591, 1.007], [4.393, 5.325, 3.567], [4.97, 1.515, 4.288], [8.635, 4.749, 4.727], [7.963, 8.065, 1.397], [1.868, 8.861, 0.8], [0.953, 7.919, 8.63], [8.945, 4.216, 6.396], [4.172, 0.199, 8.009], [6.478, 8.651, 0.039], [4.568, 8.451, 6.801], [3.941, 2.718, 1.035], [2.176, 5.458, 2.099], [3.89, 5.904, 5.287], [3.994, 9.185, 2.5], [0.423, 0.943, 5.652], [7.175, 8.574, 2.846], [5.862, 5.197, 2.493], [8.43, 6.515, 8.265], [3.265, 6.713, 3.111], [3.421, 9.854, 4.121], [0.335, 5.572, 3.49], [7.1, 2.651, 0.115], [0.969, 4.91, 5.863], [6.403, 4.877, 8.61], [3.07, 6.773, 7.939], [5.514, 8.721, 1.779], [5.19, 6.815, 0.715], [2.286, 0.374, 2.061], [4.076, 8.882, 0.777], [1.65, 4.025, 1.271], [5.634, 1.177, 2.085], [6.627, 2.997, 5.714], [7.303, 6.379, 0.432], [4.836, 5.495, 9.562], [5.465, 0.854, 0.396], [6.396, 7.468, 4.704], [6.118, 9.924, 4.037], [8.403, 2.334, 5.439], [8.282, 1.131, 0.116], [2.979, 8.407, 7.366], [5.234, 0.163, 5.535], [2.491, 7.234, 1.018], [0.392, 0.455, 1.367], [2.949, 4.331, 3.289], [7.549, 7.29, 6.229], [1.71, 2.063, 1.635], [3.974, 4.621, 7.285], [8.991, 6.48, 0.227], [6.286, 0.704, 7.431], [5.214, 5.732, 7.275]]}}, "structure_relaxed_by_dft": {"cubic_cell_side_angstrom": 9.967, "positions_angstrom": {"C": [[9.57, 0.227, 7.712], [2.41, 3.659, 3.89], [9.215, 9.11, 2.773], [8.274, 5.578, 2.128], [8.771, 4.299, 2.655], [1.285, 4.861, 1.727], [2.044, 8.876, 7.087], [8.246, 3.953, 4.051], [3.672, 1.637, 1.323], [1.68, 7.837, 1.313], [0.718, 8.812, 4.864], [9.586, 2.87, 8.703], [0.334, 2.729, 4.579], [4.832, 6.641, 9.646], [8.098, 5.759, 7.578], [6.005, 9.575, 5.014], [7.221, 0.465, 6.987], [2.039, 0.197, 7.808], [5.147, 4.706, 2.925], [9.539, 8.994, 5.663], [5.748, 7.291, 8.646], [4.873, 0.753, 1.282], [0.89, 2.206, 8.502], [8.422, 0.973, 7.605], [8.646, 1.487, 3.466], [9.447, 9.76, 1.396], [2.713, 6.299, 7.011], [9.596, 8.767, 7.146], [8.331, 3.166, 1.77], [7.244, 9.853, 5.77], [8.302, 0.753, 1.132], [2.971, 0.137, 5.106], [8.418, 2.371, 7.998], [2.246, 4.373, 8.558], [8.484, 1.87, 2.103], [8.183, 6.691, 3.101], [0.427, 5.642, 6.367], [4.645, 2.75, 8.515], [0.847, 0.862, 8.075], [7.431, 3.281, 7.724], [1.031, 3.667, 3.837], [3.24, 0.786, 8.147], [2.392, 1.499, 4.941], [2.576, 7.373, 3.625], [3.141, 2.566, 4.361], [3.604, 6.816, 5.858], [1.052, 1.699, 5.16], [8.807, 2.608, 4.482], [7.439, 4.639, 8.418], [2.12, 2.875, 8.591], [0.894, 7.975, 7.489], [8.115, 4.518, 9.769], [2.9, 4.822, 7.257], [8.157, 5.796, 0.661], [5.551, 8.117, 4.967], [0.56, 8.638, 3.467], [4.6, 9.288, 1.672], [9.187, 5.193, 6.761], [5.737, 6.745, 7.228], [5.093, 2.928, 7.098], [9.451, 3.929, 9.512], [8.684, 0.163, 3.748], [2.702, 7.619, 4.975], [6.363, 3.084, 6.75], [4.877, 7.602, 6.249], [3.294, 2.123, 8.494], [8.053, 8.078, 2.535], [4.508, 2.472, 3.99], [7.103, 6.427, 6.629], [1.612, 7.999, 2.801], [1.241, 6.702, 6.782], [6.531, 8.293, 9.042], [7.41, 3.498, 0.66], [8.471, 9.601, 5.082], [2.083, 8.888, 5.507], [0.374, 4.639, 2.917], [5.248, 3.365, 3.209], [2.468, 1.275, 1.746]], "H": [[6.46, 3.904, 1.033], [0.745, 7.458, 0.896], [7.212, 8.794, 8.375], [6.075, 2.868, 2.707], [9.024, 6.657, 3.811], [4.834, 8.031, 4.149], [0.324, 4.27, 0.089], [7.329, 6.456, 3.743], [7.161, 3.984, 4.032], [3.738, 0.174, 5.876], [4.657, 3.681, 9.09], [1.269, 4.844, 8.602], [3.805, 7.002, 9.541], [4.353, 2.793, 6.323], [5.359, 2.09, 9.017], [6.92, 5.757, 5.779], [2.814, 4.753, 9.417], [7.347, 0.238, 1.27], [8.69, 8.256, 7.466], [9.473, 9.0, 0.611], [2.536, 4.219, 6.422], [0.863, 5.539, 0.996], [4.572, 5.392, 3.53], [4.963, 1.501, 4.102], [8.582, 4.721, 4.74], [7.893, 8.02, 1.46], [1.877, 8.787, 0.806], [0.941, 7.804, 8.581], [8.966, 4.195, 6.411], [4.168, 0.225, 8.042], [6.496, 8.66, 0.092], [4.588, 8.493, 6.81], [3.833, 2.67, 1.019], [2.204, 5.332, 2.058], [3.933, 5.928, 5.299], [4.035, 9.222, 2.6], [0.48, 0.95, 5.663], [7.147, 8.529, 2.933], [5.792, 5.165, 2.184], [8.467, 6.522, 8.269], [3.227, 6.636, 3.167], [3.483, 9.868, 4.171], [0.332, 5.594, 3.449], [7.154, 2.606, 0.099], [0.958, 4.921, 5.755], [6.393, 4.893, 8.588], [3.004, 6.776, 7.951], [5.52, 8.721, 1.816], [5.133, 6.85, 0.706], [2.276, 0.292, 2.152], [4.015, 8.797, 0.898], [1.574, 3.918, 1.26], [5.649, 1.183, 1.922], [6.597, 3.066, 5.69], [7.258, 6.389, 0.454], [4.789, 5.557, 9.52], [5.309, 0.759, 0.274], [6.389, 7.488, 4.681], [6.152, 9.925, 3.985], [8.406, 2.294, 5.446], [8.343, 1.1, 0.104], [2.979, 8.428, 7.385], [5.234, 0.224, 5.452], [2.474, 7.143, 1.045], [0.414, 0.347, 1.341], [2.966, 4.402, 3.35], [7.586, 7.313, 6.214], [1.643, 1.977, 1.787], [3.97, 4.644, 7.278], [8.971, 6.473, 0.332], [6.267, 0.712, 7.435], [5.238, 5.778, 7.293]]}}, "run_times": ["melt and quenches on learned NEPs in LAMMPS, and an anneal on PET-MAD-S 1.6, 6 runs (150 atoms): 6,909 to 7,986 s each on 4 vCPUs (AMD EPYC).", "r²SCAN+rVV10 relaxation in VASP, 6 runs (150 atoms): 545 to 1,759 s each on 16 vCPUs (AMD EPYC).", "r²SCAN response to a field in VASP, 3 runs (150 atoms): 1,050 to 2,189 s each on 16 vCPUs (AMD EPYC).", "r²SCAN+rVV10 force constants in VASP, 3 runs (150 atoms): 445 to 727 s each on 16 vCPUs (AMD EPYC).", "r²SCAN+rVV10 elastic constants in VASP, 5 runs (150 atoms): 814 to 1,321 s each on 16 vCPUs (AMD EPYC).", "HSE06 levels in VASP, 4 runs (150 atoms): 79 to 1,279 s each on 16 vCPUs (AMD EPYC).", "r²SCAN optical spectrum in VASP, 4 runs (150 atoms): 282 to 587 s each on 16 vCPUs (AMD EPYC, Intel Xeon).", "r²SCAN response to a field in VASP, with no result: 61 s on 16 vCPUs (AMD EPYC).", "r²SCAN+rVV10 elastic constants in VASP, with no result: 1,764 s on 16 vCPUs (AMD EPYC)."]}